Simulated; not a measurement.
{"formula": "MnSnO4", "space_group": "I-4m2", "property": "orbital make-up of the electronic states", "method": {"name": "r²SCAN+U (U = 1.7 eV on Mn), with Löwdin's projections of the states", "program": "our DFT code", "known_error": "In our tests on eleven compounds of Cr to Ni, VASP's U, which acts on other orbitals than our DFT code's, gave the d states 1 to 9 points more of the valence edge, in one made the lowest empty state another band's, and moved the d states' centre up by up to 0.4 eV and the anion's p down by up to 0.6 in the five where those were compared, while another choice of orbitals often changes a share by 10 to 60% of itself."}, "notes": ["Our DFT code projects the states on free atoms' orbitals, made orthogonal by Löwdin's method, and our own script averages over energy, so counts and shares are approximate.", "A shell's centre is the mean energy of the middle 80% of its filled states, over all its element's atoms, and its marks are the means around their 10% and 90% points. Its count includes its share of the bonds, so a formally empty shell has one too.", "What a shell has below the lowest energy that is counted, as in the 2s bands of N, O and F, is left out, so its count can be short.", "Energies are from the Fermi level, and states are counted down to −12 eV, or −17 for Sn 5s. A shell may have gaps between its marks, so its centre is a mean and needn't be a level. Weight in a distant band can pull a mark far out, and the centre too.", "The U lowers the filled states of the shell that it acts on and raises the empty ones, so these figures depend on its size.", "Densities of states are of both spins, and are converged to about 5%, except beside narrow peaks and in dips. Those at the Fermi level are averaged over about 0.1 eV, so beside a steep edge they take in its tail.", "The rest of the states lies in shells that aren't named, such as most elements' outer s, or in no orbital, as between the atoms. Most metals' empty p shells aren't projected on, so their neighbours' counts and shares take in part of that weight.", "These states are calculated without spin–orbit coupling, which would split Sn 5p.", "The remaining notes are on the crystal's structure and ground state.", "r²SCAN+U can choose the wrong magnetic order, or give one to a crystal that really has none."], "caution": "Some of these results are doubtful; see the notes after them.", "structure": {"cell": {"a": 3.843, "c": 9.793}, "sites": [["Mn", "2a", 0, 0, 0], ["Sn", "2c", 0, 0.5, 0.25], ["O", "4e", 0, 0, 0.1922], ["O", "4f", 0, 0.5, 0.0362]], "relaxed_in": "r²SCAN+U (U = 1.7 eV on Mn)", "starting_structure": "a calculated one from the Alexandria database"}, "values": {"filled_shells": {"Mn 3d": {"electrons_per_atom": 4.8, "centre_eV": -3.98, "lower_mark_eV": -5.8, "upper_mark_eV": -1.5}, "Sn 5s": {"electrons_per_atom": 0.6, "centre_eV": -6.69, "lower_mark_eV": -8.2, "upper_mark_eV": -3.5}, "Sn 5p": {"electrons_per_atom": 0.8, "centre_eV": -4.31, "lower_mark_eV": -6.3, "upper_mark_eV": -1.9}, "O 2p": {"electrons_per_atom": 5.0, "centre_eV": -2.78, "lower_mark_eV": -5.8, "upper_mark_eV": -0.7}}, "states_at_the_fermi_level_per_eV_per_atom": 0.017, "mean_states_per_eV_per_atom_in_ranges_from_the_fermi_level": {"−1.5 to 0 eV": 0.71, "−0.3 to 0 eV": 0.39, "0 to 0.3 eV": 0.005, "0 to 1.5 eV": 0.049}, "shares_at_the_fermi_level_percent": {"O 2p": 96, "Sn 5p": 1, "Mn 3d": 1, "the rest": 2}, "states_at_the_fermi_level_per_eV_per_atom_of_its_element": {"Mn 3d": 0.001, "Sn 5s": 0.0, "Sn 5p": 0.001, "O 2p": 0.024}}, "ground_state": {"method": "r²SCAN+U", "program": "our DFT code", "energy_above_hull_meV_per_atom": 147, "magnetic_order": "ferromagnetic", "kind_of_order_is_decided_in_this_method": false}, "notes_on_the_results": {"notes": ["Averaged over about 0.1 eV, the curve that gives the ranges' means has 0.076 at its own Fermi level, so the figures at the Fermi level depend much on how the states are smeared and sampled.", "Within 1.5 eV of the Fermi level the density of states, per eV and atom and averaged over about 0.1 eV, is highest (1.20) at −0.80 eV. It stays above half of that from −1.48 to −0.63 eV. Within 1.5 eV of the Fermi level it is lowest (0.007) at +0.20 eV.", "The remaining notes are on the crystal's structure and ground state.", "The crystal lies 147 meV per atom above another structure of this formula, one from our own calculations in space group Pbcn.", "The magnetic order is undecided, since the lowest states are too close to rank with confidence.", "The electrons with a U may settle in several states, and this is the lowest that a search found in this cell.", "The crystal comes out as a metal with its U, which suits insulators: a U favours moments, and an order of charges or orbitals that would open a gap can be missed."]}, "run_times": {"this_property": ["Our DFT code, r²SCAN+U single point with density of states (6 atoms, 10×10×10 k-mesh, 18×18×18 k-mesh for the density of states, spin-polarised): 17 s on 16 vCPUs (AMD EPYC)."]}}